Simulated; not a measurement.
{"formula": "La4CoGa2", "space_group": "P2_1/m", "property": "magnetic ground state among collinear orders", "method": {"name": "r²SCAN", "program": "dft", "known_error": "On metals of V to Ni other than oxides and halides in our tests, it told rightly whether a magnet has a net moment or is an antiferromagnet in 82 of 96, made strong magnets' net moments 14% too large on average, and gave moments to 13 of 22 that have no magnetic order. Its competing phases and elements may have used any of our builds. Put on one zero, their energies agreed within 0.13 meV per atom in nine of ten, but about one magnetic run in fifty ended in another state."}, "notes": ["The moments are spins alone, and a site's is that within a sphere whose radius is about 0.4 of its atom's shortest bond.", "A label such as La3 counts that element's sites, in the structure's order.", "The polarisation is averaged over about 0.1 eV.", "r²SCAN puts the magnetic metals Cr, Fe and Co too low in energy beside many of their compounds, so one that has been made can seem unstable, most of all where that element is among its competing phases."], "caution": "Some of these results are doubtful; see the notes after them.", "values": {"magnetic_order": "ferromagnetic", "kind_of_order_is_decided_in_this_method": false, "net_moment_μB_per_formula_unit": 0.51, "magnetisation_T": 0.031, "site_moments_μB": {"La3": 0.03, "Co": 0.07}, "spin_polarisation_at_fermi_level_percent": 22, "list_of_orders": [{"order": "parallel spins", "energy_meV_per_magnetic_atom": 0}, {"order": "no moments", "energy_meV_per_magnetic_atom": 7.3}]}, "structure": {"cell": {"a": 6.963, "b": 7.22, "c": 8.317, "beta": 112.35}, "sites": [["La", "2e", 0.1154, 0.25, 0.4192], ["La", "2e", 0.1247, 0.25, 0.8566], ["La", "4f", 0.3842, 0.5193, 0.2155], ["Co", "2e", 0.028, 0.25, 0.1131], ["Ga", "2e", 0.6847, 0.25, 0.1305], ["Ga", "2e", 0.7043, 0.25, 0.4925]], "relaxed_in": "r²SCAN", "starting_structure": "a calculated one from the Alexandria database"}, "ground_state": {"method": "r²SCAN", "program": "dft", "energy_above_hull_meV_per_atom": 79}, "notes_on_the_results": {"notes": ["By their coarse meshes of k-points, the list's energies can be several meV off.", "The magnetic order is undecided, since a rougher run with opposed spins, which are slight within the atomic spheres, ended near or below parallel spins and wasn't followed up. The values are for the lowest of the other states. DFT often gives a metal weak moments that the real one lacks, so this one's may not be real.", "No state is clearly lower than this one, of those found from seven collinear starts. The list's distances and energies, per Co, are from rougher runs with fewer k-points, on the structure relaxed from parallel spins. With the full k-points, and relaxed only where that promised a gain, the best other state lies 5.9 meV per Co higher. Most of the moment lies outside the spheres of the atoms that count as magnetic, so these energies aren't couplings between those atoms' spins. One rougher run, whose opposed spins are slight within the atomic spheres, ended 0.2 meV per Co above parallel spins, and isn't counted among the other states. So parallel spins may lead by less or not at all."]}}